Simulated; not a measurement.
{"formula": "ScF3", "space_group": "Pm-3m", "property": "relaxed structure and ground state", "method": {"name": "revPBE+D3", "program": "dft", "in_general": "The crystal is relaxed with density functional theory in a plane-wave PAW code, using revPBE+D3, with spin. That is revPBE, a GGA functional, with the D3(BJ) correction for dispersion forces. DFT starts from a learned potential's guess (PET-MAD or PET-OMat) where that lies near the starting structure, and from the starting structure too where the guess goes far. A few collinear magnetic orders are tried wherever a moment survives, and the relaxation keeps the starting symmetry unless such an order lowers it. All this is at 0 K, for perfectly ordered crystals, without zero-point energy, spin–orbit coupling or a Hubbard U."}, "values": {"volume_Å3_per_atom": 16.83, "density_g_per_cm3": 2.52, "formation_energy_eV_per_atom": -3.853, "band_gap_eV": 6.17, "least_direct_gap_eV": 6.68, "magnetic_order": "none"}, "structure": {"cell": {"a": 4.068}, "sites": [["Sc", "1a", 0, 0, 0], ["F", "3d", 0.5, 0, 0]], "relaxed_in": "revPBE+D3", "starting_structure": "a measured one from the Crystallography Open Database", "before_relaxation": {"space_group": "Pm-3m", "cell": {"a": 4.012}, "sites": [["Sc", "1a", 0, 0, 0], ["F", "3d", 0.5, 0, 0]]}}, "measured": ["Measured at 300 K: a = 4.012 Å (Hu et al., Journal of the American Chemical Society, 2014; COD 4127282). The relaxed volume is 4.2% larger."], "notes_on_the_results": {"notes": ["Relaxed ScF₃: space group Pm-3m, 4 atoms in the primitive cell, 16.83 Å³ per atom, 2.52 g/cm³", "Neighbours: Sc has 6 F at 2.03 Å [ScF₆ octahedron]. F has 2 Sc at 2.03 Å (180° apart).", "Formation energy: −3.853 eV per atom, from hcp Sc (space group P6_3/mmc) and F₂ molecules.", "Magnetism: no moments survive from a start with parallel spins.", "Band gap (revPBE+D3): 6.17 eV, indirect, from R to Γ. The least direct gap is 6.68 eV, at Γ."]}, "run_times": {"this_calculation": ["revPBE+D3 single point, 2 runs (4 atoms): 1 s (9×9×9 k-mesh) and 2 s (128 k-points, spin-polarised) on 4 vCPUs (Intel Xeon).", "revPBE+D3 relaxation (4 atoms, 128 k-points, 5 steps): 3 s on 4 vCPUs (Intel Xeon).", "revPBE+D3 single point with band energies, 2 runs (4 atoms, 128 k-points): 1 s (bands at 49 k-points) and 1 s (bands at 4 k-points) on 4 vCPUs (Intel Xeon).", "s-dftd3, D3 dispersion energies at several volumes (4 atoms): 1 s on 4 vCPUs (Intel Xeon).", "Together these used 36 vCPU-seconds."]}}